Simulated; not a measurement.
{"formula": "TaN", "space_group": "Fm-3m", "property": "dilute substitutional solute", "of": {"solute": "Sb"}, "method": {"name": "r²SCAN supercell, relaxed in a fixed cell and corrected for its strain", "program": "dft", "known_error": "In pure non-magnetic metals, plain r²SCAN missed 22 measured heats of solution by 0.13 eV on average and up to 0.5, 32 changes of volume by 0.6 Å³ and up to 3.8, with transition metals' the worst, and 18 bindings with a vacancy by 0.07 eV and up to 0.2, and all three heats at saturation were 0.3 to 0.7 eV too high; no compound was checked."}, "notes": ["One atom of Sb took the place of one of Ta or N in a supercell of 54 atoms that repeats every 9.3 Å, and the atoms were relaxed in the fixed cell. Each of two unlike sites was calculated.", "No site between the atoms was calculated. Each relaxation kept its starting symmetry, so a lower form with less would have been missed. Zero-point motion and the entropy of vibrations are left out.", "The values leave out spin–orbit coupling."], "caution": "Some of these results are doubtful; see the notes after them.", "values": {"replaces": "Ta", "heat_of_solution_from_its_element_eV": 4.27, "chemical_potential_of_the_replaced_atom_for_that_heat_from_its_element_eV": -0.6, "heat_of_solution_at_saturation_eV": 4.27, "change_of_volume_Å3_per_solute_atom": 13.8, "strongest_binding_with_a_neighbouring_vacancy_that_is_not_rare_at_that_chemical_potential_eV": null}, "structure": {"cell": {"a": 4.396}, "sites": [["Ta", "4a", 0, 0, 0], ["N", "4b", 0.5, 0.5, 0.5]], "relaxed_in": "r²SCAN", "starting_structure": "a calculated one from the Materials Project"}, "ground_state": {"method": "r²SCAN", "program": "dft", "energy_above_hull_meV_per_atom": 397, "magnetic_order": "none"}, "notes_on_the_results": {"notes": ["With a vacancy of N at 2.20 Å, a check fails. The crystal itself has a lower form, into which the defect lets it relax. With the atom put back, the supercell of 54 atoms relaxes to 41 meV per atom under the crystal, or 2.20 eV in all. There N has moved furthest, by 0.30 Å, and to within 0.1 Å the space group is I4mm. The electrons or holes that it frees crowd the bands of so small a supercell, which can make its energy far too high. So any figure below for the binding energy is only as calculated, and doesn't count as a value.", "Its heat of solution on Ta is 4.27 eV, counted from rhombohedral Sb (space group R-3m). That is for the growth of the host that favours the solute most, with a chemical potential, counted from the element at 0 K, of −0.60 eV for Ta, in equilibrium with solid Ta₅N₆ from the Materials Project. It would be 6.65 eV on N, in the growth that favours each. None of the compounds of Sb that were calculated would form first in that growth, so the heat at saturation is the same. The higher that is, the less dissolves. The host lies 289 meV per atom above its competing phases, which set the chemical potentials. Its own atoms' are on average that much higher, and one element's may be several times that, which would shift the heats.", "Relaxing moves the nearest atoms: 6 N by 0.15 Å outwards on average. By the cell's stress and the host's bulk modulus, each atom of Sb would swell the crystal by 13.8 Å³, or 130% of a mean atom's volume. For the fixed cell's strain, 0.24 eV has been taken off its energy there. For so large a misfit, larger cells changed the heats by up to 0.2 eV in our tests. No moment was put on the solute.", "Its binding energy with a vacancy of N at 2.20 Å is 0.19 eV, so they attract. There the Sb, which is on Ta, moves 0.64 Å towards the empty site, which is 29% of the way. With other neighbours it is −2.00 eV for Ta at 3.11 Å. Each is counted from the solute and the vacancy in cells of their own, with every cell corrected for its strain. A lone vacancy takes −2.79 eV on N and −2.47 eV on Ta, in the growth for which the heat of solution is given. A kind that takes over 0.3 eV more than the cheapest is rare, and its binding doesn't count.", "With a vacancy of Ta at 3.11 Å, a check fails. The crystal itself has a lower form, into which the defect lets it relax. With the atom put back, the supercell of 54 atoms relaxes to 45 meV per atom under the crystal, or 2.43 eV in all. There Ta has moved furthest, by 0.28 Å, and to within 0.1 Å the space group is Imm2. That bears on no value, but does on any figure above for that site or pair.", "The remaining notes are on the crystal's structure and ground state.", "The crystal lies 397 meV per atom above another structure of this formula, a measured one (COD 2106407) in space group P-62m."]}, "run_times": {"this_property": ["Choice of a supercell: 3 s on 16 vCPUs (Intel Xeon).", "r²SCAN single point, 4 runs: from 3 s (2 atoms, 21×21×21 k-mesh) to 43 s (54 atoms, 7×7×7 k-mesh) on 4 vCPUs, summing to 55 s.", "r²SCAN single point, 16 runs: from 12 s (53 atoms, 3×3×3 k-mesh, spin-polarised) to 2.2 min (54 atoms, 7×7×7 k-mesh) on 16 vCPUs (AMD EPYC), summing to 12 min.", "r²SCAN relaxation in a fixed cell, 12 runs (3×3×3 k-mesh): from 10 s (54 atoms, 7 steps) to 59 s (54 atoms, 10 steps) on 16 vCPUs, summing to 5.3 min.", "Together these used 4.6 vCPU-hours.", "Its runs, timed or not, include those on the perfect crystal, but not any shared ones behind its elements' energies and its competing phases."]}}